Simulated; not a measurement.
{"formula": "CuFeSe4", "space_group": "P2/m", "property": "magnetic ground state among collinear orders", "method": {"name": "r²SCAN", "program": "dft", "known_error": "On metals of V to Ni other than oxides and halides in our tests, it told rightly whether a magnet has a net moment or is an antiferromagnet in 82 of 96, made strong magnets' net moments 14% too large on average, and gave moments to 13 of 22 that have no magnetic order. Its competing phases and elements may have used any of our builds. Put on one zero, their energies agreed within 0.13 meV per atom in nine of ten, but about one magnetic run in fifty ended in another state."}, "notes": ["The moments are spins alone, and a site's is that within a sphere whose radius is about 0.4 of its atom's shortest bond.", "A label such as Se2 counts that element's sites, in the structure's order.", "The polarisation is averaged over about 0.1 eV.", "Moments that are too large can reverse the polarisation's sign, as they do in iron.", "In our tests r²SCAN made most magnetic metals' net moments too large, a few by over half. A weak moment can be several times too large, and even a large one may not be real.", "Without a U, r²SCAN can turn an insulating sulfide or selenide with moments into a metal, as r²SCAN did GaV₄S₈ in our tests, though most such metals had no gap in HSE06 either."], "caution": "Some of these results are doubtful; see the notes after them.", "values": {"magnetic_order": "ferromagnetic", "kind_of_order_is_decided_in_this_method": true, "net_moment_μB_per_formula_unit": 2.93, "magnetisation_T": 0.29, "site_moments_μB": {"Cu": -0.08, "Fe": 3.07, "Se2": -0.03}, "spin_polarisation_at_fermi_level_percent": 42, "list_of_orders": [{"order": "parallel spins", "energy_meV_per_magnetic_atom": 0}, {"order": "spins opposed in all of the Fe–Fe pairs at 3.77 Å, all at 5.08 Å and none at 6.12 Å", "energy_meV_per_magnetic_atom": 22}, {"order": "spins opposed in all of the Fe–Fe pairs at 3.77 Å, none at 5.08 Å and none at 6.12 Å", "energy_meV_per_magnetic_atom": 97}, {"order": "spins opposed in all of the Fe–Fe pairs at 3.77 Å, none at 5.08 Å and all at 6.12 Å", "energy_meV_per_magnetic_atom": 119}]}, "structure": {"cell": {"a": 5.084, "b": 3.766, "c": 6.121, "beta": 90.21}, "sites": [["Cu", "1a", 0, 0, 0], ["Fe", "1h", 0.5, 0.5, 0.5], ["Se", "2m", 0.1902, 0, 0.6166], ["Se", "2n", 0.3173, 0.5, 0.1215]], "relaxed_in": "r²SCAN", "starting_structure": "a calculated one from the Open Quantum Materials Database"}, "ground_state": {"method": "r²SCAN", "program": "dft", "energy_above_hull_meV_per_atom": 53}, "notes_on_the_results": {"notes": ["By their coarse meshes of k-points, the list's energies can be several meV off.", "This is the lowest state found from 21 collinear starts. The list's distances and energies, per Fe, are from rougher runs with fewer k-points, on one structure close to the final one. With the two compared states relaxed and with the full k-points, the best other state lies 18.3 meV per Fe higher. The list leaves out further states, from +122 up."]}}